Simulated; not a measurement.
{"compound": "Pt(cod)(C4F9)2", "formula": "C16H12F18Pt", "g_per_mol": 741.3, "ligands_with_charges_guessed_from_their_bond_lengths": {"cod": "C1CC=CCCC=C1, bound by 4 C", "C4F9": "F[C-](F)C(F)(F)C(F)(F)C(F)(F)F, bound by 1 C"}, "crystal": "The start is a measured structure (at 113 K, Suzaki et al., 2017, doi:10.1021/acs.organomet.7b00098; COD 4089249). As it's used here, it's in P-1 and is made of molecules, with 4 C16H12F18Pt in a primitive cell.", "method": "Plane-wave PAW DFT in VASP 6.6.1, at 520 eV, without spin–orbit coupling. rev-vdW-DF2 relaxed the crystal, with its cell and in its starting symmetry unless a mode at Γ proved clearly unstable, and the free molecule. r²SCAN-D4, r²SCAN+rVV10 and, in all but the dearest crystals, PBE0-D4 are single points on those structures. The compound is taken to stay this crystal and to evaporate whole: melting, other crystal forms, the loss of a ligand and decomposition weren't calculated, so a value doesn't show that it can be sublimed. Each molecule is in a cube that keeps it over 9 Å from its images, with a dipole correction. The crystal's k-mesh is 2×2×1 for its energies, in a primitive cell of 11.6×12.9×14.8 Å, and repeats over at least 10.5 Å for its relaxation. PBE0's exact exchange is cut off at 7 Å in both phases. No larger or smaller molecule was tried in the vapour. Its vibrations weren't calculated, so it has no vapour pressure, and the crystal's stability is untested.", "known_errors": ["In a check against measurements, rev-vdW-DF2 met our marks for enthalpies and temperatures, but missed our mark for changes between like compounds. They're mostly halides, carbonyls, cyclopentadienyls and β-diketonates, with no amide or alkoxide. Some vibrations, single points and gases' shapes were redone after its first scores.", "On 69 measured crystals the enthalpy's mean error was 13% in rev-vdW-DF2, 13% in r²SCAN-D4, 19% in r²SCAN+rVV10 and 11% in PBE0-D4, with biases of +8%, +3%, +17% and +3%. Part of that is the measurements', as two of one compound differ by 13% on average, in the 39 that have several. In rev-vdW-DF2 the change between 92 like pairs was off by 14 kJ/mol (81% of its mean size), with the right sign in 40 of the 53 changes of 10 kJ/mol or more.", "On 29, the kelvins at which a measured pressure is reached were off by 8%, 12%, 8% and 12%, in that order of methods, and the pressures by a mean 1.0, 1.6, 1.0 and 1.7 powers of ten. For the 16 metal-organics, hypothetical packings included, log10 of the calculated pressure over the measured one averaged +1.2, +1.9, +0.1 and +2.4, and 9 M(acac)3's entropies of sublimation were 12 to 20% too high, which r²SCAN+rVV10's high enthalpies offset.", "Hypothetical packings were off by 24% in 25 enthalpies and 15% in 6 temperatures, in rev-vdW-DF2. The worst temperature, ZrBr4's, was off by -44%.", "A second DFT program, our DFT code, repeated 44 early crystals' static energies on the same structures. It differed by a mean 1.5% in r²SCAN+rVV10, but was always lower in rev-vdW-DF2: by 4 to 7% for compounds with carbon, and by up to 18% for halides.", "In small crystals, 680 eV (six tested) or finer grids (five) moved the static energies by 0.6% at most. Another 3 Å on the least vacuum and the mesh's least repeat (eleven) moved them by up to 0.3%, or 2% in SbI3. A larger cell for the vibrations moved six crystals' entropies by up to 1.6%, and their lowest optical modes by up to 7%, but in 39 whose first cell had forces of over 0.04 eV/Å it moved the entropy by up to 6%, and in 17 of those a low mode by 10 to 58%. ", "For a random 30 early molecules of over 35 atoms, a longer search of the gas's shapes, from another seed, gained at most 0.6 kJ/mol (0.3% of the static energy). "], "spin": {"net_unpaired_electrons": "0", "about": "No other spin of the crystal's own molecule was calculated."}, "sublimation": [{"change": "Pt(cod)(C4F9)2, crystal → Pt(cod)(C4F9)2, gas", "static_energy_kJ_per_mol": {"rev-vdW-DF2": 133.5, "r²SCAN-D4": 125.1, "r²SCAN+rVV10": 154.8, "PBE0-D4": 113.0, "range": "41.8 kJ/mol, 32% of their mean size"}, "enthalpy_at_298_K_kJ_per_mol_guessed_as_2RT_less": {"rev-vdW-DF2": 128.5, "r²SCAN-D4": 120.1, "r²SCAN+rVV10": 149.9, "PBE0-D4": 108.1, "range": "41.8 kJ/mol, 33% of their mean size"}}], "parts_of_the_first_static_energy_kJ_per_mol": {"parting_the_rigid_molecules_in_rev-vdW-DF2": 145.5, "their_relaxing_in_the_gas_in_rev-vdW-DF2": -12.0, "the_D4_term_of_r²SCAN-D4": 71.8, "the_D4_term_of_PBE0-D4": 111.5}, "in_rev-vdW-DF2": {"mean_bonds_Å": {"measured": {"Pt–C": 2.211}, "relaxed_crystal": {"Pt–C": 2.222}, "gas": {"Pt–C": 2.213}}, "crystal": {"density_g_per_cm3": 2.44, "short_contacts_between_molecules_Å": {"F···H": 2.29, "F···F": 2.75, "F···C": 3.15, "Pt···C": 3.92}, "space_group": "P-1", "hall_symbol": "-P 1", "cell_Å_and_degrees": [11.558, 12.855, 14.784, 90.245, 104.223, 107.953], "fractional_sites": "Pt 0.4646 0.8573 0.1448; Pt 0.5088 0.3767 0.3446; F 0.9648 0.8079 0.1853; F 0.8673 0.6977 0.0566; F 0.0168 0.8509 0.0537; F 0.1036 0.6366 0.7728; F 0.0098 0.7280 0.8400; F 0.9372 0.5478 0.8203; F 0.8884 0.9762 0.0943; F 0.7826 0.8578 0.9696; F 0.1586 0.5336 0.9332; F 0.0518 0.6155 0.9997; F 0.6618 0.7171 0.0956; F 0.7542 0.8573 0.2037; F 0.3061 0.7518 0.9056; F 0.2095 0.8137 0.9949; F 0.6551 0.9875 0.0587; F 0.5484 0.8288 0.9759; F 0.4047 0.6438 0.0356; F 0.2732 0.6435 0.1211; F 0.8814 0.3151 0.6902; F 0.9908 0.4515 0.6253; F 0.0315 0.2951 0.6324; F 0.0247 0.0502 0.2830; F 0.0779 0.9977 0.4242; F 0.9332 0.0792 0.3900; F 0.7952 0.1852 0.5248; F 0.9154 0.3154 0.4583; F 0.0925 0.2679 0.3671; F 0.1676 0.2072 0.5029; F 0.6882 0.3516 0.5674; F 0.7926 0.4548 0.4756; F 0.3088 0.1184 0.4063; F 0.2453 0.2060 0.2851; F 0.5654 0.1877 0.4350; F 0.6849 0.2584 0.3404; F 0.4348 0.2911 0.5163; F 0.3270 0.3940 0.4437; C 0.9193 0.8039 0.0913; C 0.0436 0.6360 0.8406; C 0.4689 0.9013 0.3577; C 0.2916 0.9771 0.1886; C 0.6038 0.9537 0.3476; C 0.4199 0.0679 0.2213; C 0.8231 0.8685 0.0655; C 0.1267 0.6270 0.9394; C 0.7076 0.8298 0.1088; C 0.2485 0.7270 0.9773; C 0.5969 0.8762 0.0682; C 0.3460 0.7114 0.0670; C 0.3796 0.8301 0.2713; C 0.2985 0.8629 0.2002; C 0.6091 0.9938 0.2529; C 0.5262 0.0393 0.1958; C 0.9384 0.3412 0.6199; C 0.0437 0.0768 0.3754; C 0.3489 0.4043 0.1525; C 0.5473 0.6157 0.2776; C 0.4779 0.4255 0.1311; C 0.6747 0.5943 0.2994; C 0.8449 0.2963 0.5218; C 0.1452 0.1923 0.4076; C 0.7368 0.3483 0.4918; C 0.2722 0.2085 0.3813; C 0.6263 0.2880 0.4048; C 0.3838 0.3161 0.4266; C 0.3571 0.4385 0.2518; C 0.4465 0.5280 0.3083; C 0.5753 0.4011 0.2097; C 0.6643 0.4764 0.2800; H 0.4307 0.9647 0.3758; H 0.4728 0.8495 0.4166; H 0.2502 0.9816 0.1139; H 0.2250 0.9910 0.2261; H 0.6551 0.8933 0.3604; H 0.6564 0.0224 0.4023; H 0.4119 0.1425 0.1875; H 0.4439 0.0887 0.2969; H 0.3593 0.7413 0.2746; H 0.2178 0.7980 0.1574; H 0.6987 0.0056 0.2355; H 0.5542 0.0767 0.1351; H 0.2957 0.3159 0.1391; H 0.2922 0.4462 0.1041; H 0.5147 0.6251 0.2027; H 0.5612 0.6944 0.3155; H 0.4650 0.3723 0.0687; H 0.5142 0.5104 0.1136; H 0.7233 0.6185 0.3740; H 0.7365 0.6470 0.2598; H 0.2724 0.3997 0.2753; H 0.4289 0.5481 0.3745; H 0.5928 0.3235 0.1994; H 0.7474 0.4544 0.3149"}, "gas": {"Pt(cod)(C4F9)2": {"search": "The learned potential OrbMol-v2 relaxed 48 shaken starts, with any groups turned, and no other isomer tried. DFT relaxed the shape that it has in the crystal's start, and the potential's lowest. The second ended lower, by 5.6 kJ/mol.", "ligand_atoms_at_bonding_distance": "Pt has 6 C", "dipole_D": 9.52, "structure_Å": "Pt -1.119 -0.487 -0.503; F 1.078 -3.029 4.585; F 2.492 -3.380 2.938; F 3.057 -2.088 4.622; F 0.875 4.845 -1.426; F 1.539 4.167 -3.410; F 3.018 4.730 -1.894; F 0.907 -0.402 4.024; F 2.564 -0.545 2.544; F 2.425 2.715 -0.304; F 2.745 1.990 -2.384; F 1.141 -2.065 0.899; F -0.419 -2.444 2.415; F -0.211 2.470 -0.481; F -0.153 2.195 -2.672; F -1.393 -0.076 2.360; F 0.445 0.860 1.590; F 1.759 0.098 -0.600; F 0.866 -0.153 -2.596; C 2.033 -2.459 3.817; C 1.818 4.134 -2.087; C -2.701 -2.693 -2.127; C -3.532 0.370 -2.171; C -2.718 -3.088 -0.636; C -4.241 -0.326 -0.990; C 1.488 -1.195 3.074; C 1.889 2.664 -1.557; C 0.458 -1.490 1.937; C 0.520 1.915 -1.498; C -0.363 -0.251 1.424; C 0.603 0.355 -1.316; C -1.786 -1.523 -2.426; C -2.173 -0.192 -2.493; C -2.682 -1.919 0.313; C -3.301 -0.689 0.141; H -3.717 -2.469 -2.482; H -2.354 -3.558 -2.713; H -3.400 1.438 -1.936; H -4.175 0.335 -3.072; H -1.840 -3.717 -0.417; H -3.603 -3.717 -0.421; H -5.008 0.356 -0.594; H -4.775 -1.224 -1.332; H -0.817 -1.772 -2.868; H -1.515 0.485 -3.042; H -2.325 -2.155 1.318; H -3.318 -0.026 1.011"}}}, "run_times": ["r²SCAN single point on a molecule, to choose its spin, in VASP (47 atoms): 91 s on 16 vCPUs (AMD EPYC).", "rev-vdW-DF2 relaxation of a crystal and its cell in VASP (188 atoms): 3,338 s on 16 vCPUs (AMD EPYC).", "single points on a crystal, up to r²SCAN+rVV10, in VASP (188 atoms): 1,891 s on 16 vCPUs (AMD EPYC).", "single points on a crystal, up to PBE0, in VASP (188 atoms): 11,634 s on 32 vCPUs (AMD EPYC).", "rev-vdW-DF2 single point on a molecule in its crystal's shape, in VASP, 2 runs (47 atoms): 160 to 202 s each on 16 vCPUs (AMD EPYC, Intel Xeon).", "a search of a molecule's shapes, with the learned potential OrbMol-v2 (47 atoms): 380 s on 8 vCPUs (AMD EPYC).", "rev-vdW-DF2 relaxation of a molecule in VASP, 2 runs (47 atoms): 1,652 to 2,108 s each on 16 vCPUs (AMD EPYC).", "single points on a molecule, up to r²SCAN+rVV10, in VASP (47 atoms): 706 s on 16 vCPUs (AMD EPYC).", "single points on a molecule, up to PBE0, in VASP (47 atoms): 579 s on 16 vCPUs (AMD EPYC)."]}